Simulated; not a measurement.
{"formula": "Bi5O7(NO3)", "space_group": "P2_1/c", "property": "point defect", "of": {"defect": "interstitial H"}, "method": {"name": "HSE06 supercell at one k-point, with the atoms held where r²SCAN left them after a search in PBEsol, and corrected for its size", "program": "VASP 6.6.1, with our DFT code for the band gap and the permittivities, and pydefect 0.10.1 for the correction"}, "notes": ["Charges from +1 to −1 were calculated, in a supercell of 128 atoms whose images lie 8.7 Å apart. There, at one mean-value k-point, away from Γ, VASP relaxed ten defect structures with PBEsol, and then, with r²SCAN, the best at each charge that the defect held. A relaxation stops, often at its first step in the second functional, once it is predicted to gain under 4 meV more in the first or 8 meV in the second, and that gain is counted. One that runs out of steps may have up to 50 meV left. The size correction (after Kumagai and Oba) uses a static permittivity of 18 to 24 by axis.", "Only its likeliest places were calculated, so a lower one may have been missed. Only the nearest neighbours are listed, so longer bonds may be left out.", "In such a compound of Bi, HSE06's gap may be too wide as well as too narrow, and the levels' depths err with it."], "caution": "Some of these results are doubtful; see the notes after them.", "structure": {"cell": {"a": 8.644, "b": 23.362, "c": 5.559, "beta": 108.34}, "sites": [["Bi", "4e", 0.0013, 0.2014, 0.1984], ["Bi", "4e", 0.3018, 0.5613, 0.4132], ["Bi", "4e", 0.3476, 0.6879, 0.905], ["Bi", "4e", 0.3478, 0.189, 0.8778], ["Bi", "4e", 0.3622, 0.0615, 0.4013], ["N", "4e", 0.0035, 0.0741, 0.6867], ["O", "4e", 0.0692, 0.6105, 0.9789], ["O", "4e", 0.0685, 0.5302, 0.7821], ["O", "4e", 0.145, 0.7453, 0.6602], ["O", "4e", 0.1496, 0.083, 0.8171], ["O", "4e", 0.1596, 0.234, 0.6006], ["O", "4e", 0.2525, 0.641, 0.529], ["O", "4e", 0.3986, 0.1455, 0.5705], ["O", "4e", 0.4579, 0.5291, 0.7729], ["O", "4e", 0.4805, 0.7427, 0.7164], ["O", "4e", 0.4877, 0.5968, 0.2937]], "relaxed_in": "r²SCAN", "starting_structure": "a measured one from the Crystallography Open Database"}, "values": {"host_band_gap_eV": 3.91, "stable_charges": null, "transition_levels": [{"charges": "+1/-1", "above_valence_band_eV": null, "below_conduction_band_eV": null}]}, "ground_state": {"method": "r²SCAN", "program": "our DFT code", "energy_above_hull_meV_per_atom": 0, "magnetic_order": "none"}, "notes_on_the_results": {"notes": ["VASP then ran HSE06 on three of the defect's structures and on the perfect cell, with the atoms held. Those are the states that were stable in r²SCAN or might become so, and the hybrid hasn't tested any other charge. The valence-band top is the perfect cell's highest level, moved by r²SCAN's step from its k-point to the true top, and the gap of 3.9 eV is HSE06's by our DFT code. These values leave out spin–orbit coupling, which narrows the ground state's gap by 0.06 eV.", "As the Fermi level rises through the gap, the defect's charge seems to go from +1 to −1. (+1/−1) isn't settled: at a charge of 0, the study in r²SCAN, with self-interaction taken out, traps its electron, and the hybrid binds it less than that study does, and by under 0.6 eV if at all, on a structure from that study. Whatever that state's energy, the charges +1 and −1 cross 3.34 eV above the valence-band top and 0.57 eV below the conduction-band bottom, so the donor level is at least that deep. The charge of −1 may not be stable at all, since the state at a charge of 0 may lie lower.", "Counting from the valence-band top, the study from r²SCAN's energies, in the same gap, has (+1/0) at 2.74 eV; (0/−1) unsettled at 3.76 eV. That study's energy at a charge of 0 isn't plain r²SCAN's, whose self-interaction tends to spread a carrier. The trapped electron's energy is taken from its orbital, as calculated in the same structure without that carrier. Not all of that study's levels are settled.", "At a charge of +1, it has 1 O at 0.97 Å. At a charge of −1, it has 1 Bi at 1.90 Å, and one O atom has moved 1.7 Å away from it.", "At a charge of −1, HSE06 leaves a force of 1.0 eV/Å, net of any in the perfect cell, on an atom, so that state might gain up to some tenths of an eV by relaxing. With self-interaction taken out, the study in r²SCAN traps an electron 1.18 eV from the conduction-band bottom, at a charge of 0. Methods can differ by half an eV or more on such a carrier, even on one structure.", "These further numbers aren't settled. A state at a charge of 0 isn't counted, since a carrier is bound less than in r²SCAN with its self-interaction taken out. If it is counted, then by HSE06's own states, at +1, 0 and −1, the metastable (+1/0) lies 0.45 eV below the conduction-band bottom.", "The remaining notes are on the crystal's structure and ground state.", "Without spin–orbit coupling, a wide gap in r²SCAN of an oxide of Bi is typically within about 10% of the measured edge of absorption."], "on_the_method": {"known_error": "This sort of defect wasn't checked systematically, but donors' levels deeper than 0.1 eV were 0.3 eV from measured ones on average, and anion vacancies' 0.5 eV."}}, "run_times": {"this_property": ["Our DFT code, r²SCAN single point, 2 runs (64 atoms): 11 s (12 k-points) and 36 s (40 k-points) on 16 vCPUs (AMD EPYC).", "Our DFT code, HSE06 single point with band energies (64 atoms, 6 k-points, bands at 1 k-point): 5.1 min on 32 vCPUs (AMD EPYC).", "Our DFT code, r²SCAN single point with band energies (64 atoms, 20 k-points, bands at 4 k-points): 26 s on 16 vCPUs (AMD EPYC).", "Our DFT code, r²SCAN DFPT Γ-point phonons, permittivity and Born charges with their ground state (64 atoms, 12 k-points, further k-points of its own for the field's response): 8.8 min on 16 vCPUs (AMD EPYC).", "Our DFT code, r²SCAN DFPT Γ-point phonons with their ground state (64 atoms, 40 k-points): 58 min on 16 vCPUs (AMD EPYC).", "pydefect, finite-size charge corrections, 22 runs: 2 to 10 s each on 4 vCPUs, summing to 88 s.", "Its runs, timed or not, include those on the perfect crystal, and the semilocal search for the defect's structures."]}}